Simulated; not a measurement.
{"formula": "CsKTl2Cl8", "space_group": "I-4", "property": "Bader charges", "method": {"name": "r²SCAN+rVV10, with Bader's analysis of the density", "program": "our DFT code", "known_error": "In our tests on over 100 crystals, our DFT code's and VASP's mean charges of an element differed by 0.01 e in the median, and by about 0.3 e at most, in perchlorates, where our DFT code's match a calculation with all the electrons."}, "notes": ["A Bader charge is not an oxidation state: in a salt it's usually smaller, and in an alloy it also counts how the atoms share the space.", "Our own script averages the atoms' charges, and gives any maximum of the density on a bond between two like atoms of a non-metal or metalloid to those atoms.", "The values leave out spin–orbit coupling.", "The remaining notes are on the crystal's structure and ground state.", "The gap of a halide in r²SCAN+rVV10 is typically 25 to 35% too narrow, by our tests."], "values": {"mean_charges_e": {"Cs": 0.87, "K": 0.88, "Tl": 1.37, "Cl": -0.56}, "mean_basin_volumes_Å3": {"Cs": 35.8, "K": 21.7, "Tl": 20.7, "Cl": 34.2}}, "structure": {"cell": {"a": 7.12, "c": 15.314}, "sites": [["Cs", "2a", 0, 0, 0], ["K", "2c", 0, 0.5, 0.25], ["Tl", "2b", 0, 0, 0.5], ["Tl", "2d", 0, 0.5, 0.75], ["Cl", "8g", 0.1553, 0.2374, 0.4084], ["Cl", "8g", 0.1797, 0.733, 0.8337]], "relaxed_in": "r²SCAN+rVV10", "starting_structure": "a calculated one from the Alexandria database"}, "ground_state": {"method": "r²SCAN+rVV10", "program": "our DFT code", "energy_above_hull_meV_per_atom": 32, "magnetic_order": "none"}, "notes_on_the_results": {"notes": ["The basins leave out 4% of the cell, where the density is under 0.001 electrons per bohr³."]}, "run_times": {"this_property": ["Our DFT code, r²SCAN+rVV10 single point with Bader charges (12 atoms, 128 k-points): 33 s on 4 vCPUs (AMD EPYC)."]}}